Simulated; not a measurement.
{"formula": "BaCO3", "space_group": "P2_1/m", "property": "spin–orbit splittings at the band edges", "method": {"name": "r²SCAN with spin–orbit coupling", "program": "dft", "known_error": "In our tests on 11 semiconductors with no atom heavier than tellurium, r²SCAN's split-off energies were typically 5% under the measured ones (in Carrier and Wei, arXiv:cond-mat/0403409), while its gaps are usually too narrow, and its spin splittings have had only one test against measurement (Sakano et al., arXiv:1205.3005)."}, "notes": ["The bands, and so the gap, were made self-consistent with spin–orbit coupling, with no atom moved.", "The crystal has an inversion, which with time reversal keeps every level twofold, so no band's spins are split.", "Coordinates of k are in the reciprocal axes of the conventional cell.", "The remaining notes are on the crystal's structure and ground state.", "The gap in r²SCAN is typically 20 to 30% too narrow, by our tests."], "values": {"r²SCAN_gap_without_the_coupling_eV": 5.02, "r²SCAN_gap_with_the_coupling_eV": 5.02, "valence_top_at": "zone-boundary point k = (0.5, 0, −0.5)", "conduction_bottom_at": "zone-boundary point k = (0.5, 0, 0)", "valence_spin_splitting_meV": 0, "valence_spin_splitting_coefficient_α_eV_Å": 0, "conduction_spin_splitting_meV": 0, "conduction_spin_splitting_coefficient_α_eV_Å": 0}, "structure": {"cell": {"a": 4.553, "b": 5.297, "c": 6.903, "beta": 109.53}, "sites": [["Ba", "2e", 0.1661, 0.25, 0.2704], ["C", "2e", 0.2435, 0.25, 0.7425], ["O", "2e", 0.0791, 0.25, 0.8629], ["O", "4f", 0.3177, 0.0395, 0.6778]], "relaxed_in": "r²SCAN", "starting_structure": "a calculated one from the Alexandria database"}, "ground_state": {"method": "r²SCAN", "program": "dft", "energy_above_hull_meV_per_atom": 15, "magnetic_order": "none"}, "notes_on_the_results": {"notes": ["Without the coupling, neither edge is a threefold level that lies clear of the other bands, so no split-off energy is given.", "The remaining notes are on the crystal's structure and ground state.", "The crystal lies 15 meV per atom above another structure of this formula, a measured one (COD 9013804) in space group Pnma."]}, "run_times": {"this_property": ["r²SCAN+SOC single point with band energies (10 atoms, 60 k-points, with a search for the band edges over many further k-points): 11 s on 16 vCPUs (AMD EPYC)."]}}